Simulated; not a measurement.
{"formula": "Nb6Zn6N", "space_group": "Fd-3m", "property": "optical response and colour of a metal", "method": {"name": "r²SCAN", "program": "dft", "known_error": "In our tests on 21 metals, its reflectance near 633 nm missed the measured one by 4 percentage points in the median, but by 19 to 28 in copper, TiN and AuAl₂, and in an earlier test by 38 in VN."}, "notes": ["The spectrum is that of independent particles, without local fields or spin–orbit coupling. The free electrons' damping isn't calculated, but taken as 0.1 eV. The transitions between bands are smeared by 0.1 eV, and their lifetimes, which would smooth peaks and dips, are left out.", "A reflectance is a flat surface's at normal incidence, and the colour is that of its mirror reflection in daylight. They and ε are means over polarisations. The film is free-standing and has that mean ε, and the sunlight is AM1.5G. The sphere is far smaller than the wavelength, and a value for a range is a mean over photon energy.", "The lowest plasmon is taken as the first energy at which ε₁ rises through zero with an ε₂ under 2, or under 5 if that zero is sharp. The strongest peak of energy loss can lie far higher. Over 8 eV ε₁ often grazes zero, so the plasmon can be many eV wide, and another zero could have counted. Its energy hasn't been tested against measurement."], "structure": {"origin_choice": 2, "cell": {"a": 11.49}, "sites": [["Nb", "48f", 0.4348, 0.125, 0.125], ["Zn", "16c", 0, 0, 0], ["Zn", "32e", 0.2073, 0.2073, 0.2073], ["N", "8b", 0.375, 0.375, 0.375]], "relaxed_in": "r²SCAN", "starting_structure": "a guess, made by putting other elements into another crystal's structure, and relaxing or resizing it with learned potentials"}, "values": {"unscreened_plasma_energy_of_free_electrons_eV": 2.28, "lowest_plasmon_eV": 17.6, "interband_onset_eV": null, "reflectance_percent": {"450 nm": 54, "550 nm": 55, "633 nm": 57, "650 nm": 58}, "permittivity_at_633_nm": {"ε1": 1.6, "ε2": 26}, "interband_ε2": {"0.5 eV": 50, "0.75 eV": 70, "1 eV": 45, "1.25 eV": 35, "1.5 eV": 30, "2 eV": 26, "3 eV": 20, "5 eV": 9.6}, "colour_CIELAB": {"L*": 79, "a*": 0, "b*": 1, "C*": 1}, "sunlight_absorbed_by_an_opaque_piece_percent": 41, "daylight_through_a_10_nm_film_percent": 18, "absorption_of_a_small_sphere_in_water_um2_per_um3": {"400 to 700 nm": 11, "700 to 1350 nm": 3.8}, "mean_interband_ε2_from_800_to_2500_nm": 47}, "ground_state": {"method": "r²SCAN", "program": "dft", "energy_above_hull_meV_per_atom": 0, "magnetic_order": "none"}, "notes_on_the_results": {"notes": ["The mean ε₁ first rises through zero at 0.34 eV, but with an ε₂ of 68 that is too damped to count as a plasmon. The lowest zero that is sharp, or has little loss, is the plasmon at 17.60 eV.", "Up to 8 eV, the mean ε₂ of the transitions between bands has a local peak of 74 at 0.7 eV. It is already over 1 at 0.3 eV, the lowest energy that is looked at, so no onset is given. A clear window, in which it stays under 1 just above the plasmon, is looked for only where the plasmon lies under 5 eV.", "The absorption of a small sphere of it in water has no strong, clear peak between 0.5 and 5 eV, but rises to 56 μm² per μm³ by 5 eV. The sphere's plasmon needs ε₁ near −3.5 and a small ε₂."]}, "run_times": {"this_property": ["r²SCAN single point with independent-particle optics (26 atoms, 6×6×6 k-mesh, 333 bands, k·p interpolation between the k-points): 4.0 min on 4 vCPUs (Intel Xeon)."]}}